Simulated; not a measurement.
{"formula": "CaTiTeO6", "space_group": "P312", "property": "Pockels effect", "method": {"name": "r²SCAN perturbation theory for χ⁽²⁾, the Raman tensors, the Born charges and the vibrations at Γ, in a clamped cell at 0 K and at low optical frequency", "program": "The DFT code, with our own scripts for combining those by Veithen, Gonze and Ghosez's formula", "known_error": "In our tests on ten bulk crystals with gaps over 1.5 eV in r²SCAN, a main entry was typically 16% from the measured one and 0.6 to 1.3 times it, but three or four times off against films of AlN and GaN, and other entries were rougher."}, "notes": ["r is in Voigt's notation, with x along a and z along c. Symmetry gives the entries that aren't listed, and all change sign in the inverted crystal.", "Each largest value is over all polarisations of the light and directions of the field. The field's sense, which isn't given, is the one that makes r positive, and its parts' signs follow that.", "A field E changes the refractive index n by −n³rE/2.", "A direction in square brackets is a lattice vector's.", "The values leave out spin–orbit coupling.", "The remaining notes are on the crystal's structure and ground state.", "In a wide-gap oxide of Ti, V, Nb, Ta, Mo or W, the gap in r²SCAN is typically 0 to 15% below the measured edge of absorption, by our tests."], "values": {"largest_r_pm_per_V": 4.19, "largest_n3r_pm_per_V": 37.3, "largest_n3r_over_the_permittivity_along_the_field_pm_per_V": 2.35, "of_the_largest_r": {"light_polarised": "at θ = 79° from z and φ = 60° from x", "field": "along [1 −1 0]", "electrons_part_pm_per_V": 0.69, "ions_part_pm_per_V": 3.5, "clamped_permittivity_along_the_field": 15.8, "vibrations_that_give_most": [{"frequency_cm-1": 316, "part_pm_per_V": 1.8, "kinetic_energy": "77% on O, 13% on Ti and 10% on Te"}, {"frequency_cm-1": 439, "part_pm_per_V": 1.25, "kinetic_energy": "90% on O and 10% on Te"}, {"frequency_cm-1": 499, "part_pm_per_V": 0.7, "kinetic_energy": "95% on O"}]}, "r_pm_per_V": {"r22": -4.03, "r41": 0.83}, "electrons_parts_pm_per_V": {"r22": -0.71, "r41": 0.0}, "ions_parts_pm_per_V": {"r22": -3.31, "r41": 0.83}, "refractive_indices_for_light_polarised": {"across c": 2.082, "along c": 1.752}}, "structure": {"cell": {"a": 5.16, "c": 5.007}, "sites": [["Ca", "1a", 0, 0, 0], ["Ti", "1d", "1/3", "2/3", 0.5], ["Te", "1f", "2/3", "1/3", 0.5], ["O", "6l", 0.3758, 0.0061, 0.7131]], "relaxed_in": "r²SCAN", "starting_structure": "a calculated one, made by putting other elements into a structure from the Materials Project or the Crystallography Open Database and relaxing it with the learned potential PET-OMat"}, "ground_state": {"method": "r²SCAN", "program": "dft", "energy_above_hull_meV_per_atom": 0, "magnetic_order": "none"}, "notes_on_the_results": {"notes": ["The electrons' response keeps r²SCAN's own gap, which is about 3.1 eV on its k-mesh, though a mesh can miss the band edges. The cell is clamped, as above its acoustic resonances, so the part that a piezoelectric strain adds is left out.", "The product n³r is largest for about the same light and field as r.", "The ratio of n³r to the clamped permittivity along the field is largest for about the same light and field as r."]}, "run_times": {"this_property": ["r²SCAN DFPT Raman tensors and χ⁽²⁾ with their ground state (9 atoms, 3×3×3 k-mesh, 4×4×4 k-mesh for the density and further k-points of its own for the field's response): 37 s on 16 vCPUs (Intel Xeon).", "r²SCAN DFPT Γ-point phonons, permittivity and Born charges with their ground state (9 atoms, 96 k-points, further k-points of its own for the field's response): 18 s on 16 vCPUs (AMD EPYC).", "Together these used 15 vCPU-minutes."]}}